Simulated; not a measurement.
{"material": "P4/mmm PdHg(101) on I4/mmm NbGa₃(101)", "family": "joints between two conductors", "design": {"substrate": "NbGa3", "film": "PdHg", "fit": 1}, "method": "One abrupt interface between two stoichiometric slabs in vacuum, at 0 K, with the film strained to the substrate. Indices are on the axes of each space group's standard setting. Each crystal was relaxed beforehand in r²SCAN+rVV10 in VASP. The learned potential PET-MAD ranked its faces and endings, and with D3 chose the arrangement, and but for magnetic metals and some other magnets set the film's thinning and inner displacements and each slab's far face, which DFT holds as they are. r²SCAN+rVV10 in our DFT code (PAW, 480 eV, dipole correction) relaxed up to 6 Å on each side of the interface, and the same atoms of each slab alone, for up to three pairs of endings. The values are those of the pair with the highest work of separation less the cost of its two cuts, which is the potential's less what the bare slabs gain in DFT.", "check_against_measurements": {"summary": "The works were compared with published values for 30 pairs. The 6 pairs of solid elements, whose values rest on estimated surface energies, were 0.27 J/m² off (root mean square), but the 24 of a metal on a carbide, nitride or boride, mostly measured as liquid drops and then raised by 28% (the median by which the solid metals' calculated surface energies exceed their liquids' measured surface tensions), were 1.3 J/m² too high on average, and their differences hardly beat predicting none (1.15 against 1.26 J/m²). The work functions of 41 faces, nearly all of elements, were 0.31 eV off, and 0.11 eV too low on average. Works between other compounds, and the distance, are unchecked. About a fifth of the library was added after this comparison: most of its magnets, ordered alloys and semimetals, every crystal of over 24 atoms, and those with Pr, Nd or a noble gas.", "properties": {"work of separation": {"bar": "missed, with an error in a change of 1.18 J/m², against a bar of 0.45 and 1.44 for predicting no change", "least_change_taken_as_resolved": "1.45 J/m²"}, "contact potential": {"bar": "missed, with an error in a change of 0.41 eV, against a bar of 0.30 and 0.82 for predicting no change", "least_change_taken_as_resolved": "0.45 eV"}}}, "warnings": ["Nothing tests how far the two crystals would react in time, or whether this interface could be grown. Other faces, endings or oxygen contents can give very different values."], "substrate": {"formula": "NbGa3", "space_group": "I4/mmm", "lattice_lengths_A": [3.779, 3.779, 8.69], "face": "(101)", "cells_in_the_ending": 1, "outer_planes_before_relaxing": "Ga, Nb at 0.9 Å, Ga at 1.7 Å, Ga at 2.6 Å", "on_the_relaxed_bare_face": "each element's outermost atom lies at a depth of 0.0 Å for Ga and 0.9 Å for Nb", "bare_work_function_eV": 4.58}, "film": {"formula": "PdHg", "space_group": "P4/mmm", "lattice_lengths_A": [3.03, 3.03, 3.791], "face": "(101)", "cells_in_the_ending": 1, "outer_planes_before_relaxing": "PdHg, PdHg at 2.4 Å", "on_the_relaxed_bare_face": "each element's outermost atom lies at a depth of 0.0 Å for Hg and 0.3 Å for Pd", "note": "The lattice lengths are the unstrained crystal's, and the bare levels the strained film's.", "bare_work_function_eV": 4.76}, "fit": "5 cells of PdHg(101) on 4 of NbGa₃(101), with [12-1] along [010], in 71.6 Å² and 114 atoms; the film is strained by +0.4% and −2.9% in the plane and +1.6% along its normal", "values": {"work_of_separation_J_per_m2": 2.4, "shortest_distance_across_A": 2.42, "contact_potential_eV": 0.18}, "standard_errors": {}, "definitions": {"work_of_separation_J_per_m2": "The energy to part the interface into two relaxed slabs, with the film still strained.", "shortest_distance_across_A": "The shortest distance between an atom of the substrate and one of the film.", "contact_potential_eV": "The film's work function less the substrate's, on the bare faces that join."}, "search": ["the learned potential PET-MAD, with D3's dispersion, relaxed 32 placings of 2 pairs of endings, and has a work of separation of 2.58 J/m² for this one", "NbGa₃ ends, before relaxing and in one cell of its face, in Ga, Nb at 0.9 Å, Ga at 1.7 Å, Ga at 2.6 Å", "PdHg ends, before relaxing and in one cell of its face, in PdHg, PdHg at 2.4 Å", "PdHg's (101) is (111) on the fcc-like axes that are often used for it"], "other_endings": ["in the same DFT with NbGa₃ ending in Ga, Ga at 0.9 Å, Nb at 1.7 Å, Ga at 2.6 Å, which ranks 0.18 J/m² behind: contact potential +0.48 eV and work of separation 2.20 J/m², with a bare work function of 4.28 eV for NbGa₃ and Pd–Ga nearest across (its joined cell's furthest atom, of Pd, moved 1.70 Å; less sure, for a rearranged joined cell)"], "bonding": "shortest distance across 2.42 Å (Pd–Ga, the film's atom first); contacts within 1.17 times their covalent radii and 0.7 Å of both atoms' shortest: Pd–Ga 8.4 per nm² at 2.42–2.67 Å, Hg–Ga 8.4 per nm² at 2.56–2.86 Å, Pd–Nb 5.6 per nm² at 2.86–3.22 Å, Hg–Nb 7.0 per nm² at 2.98–3.30 Å", "structure": {"cell_A": [[7.558, 0.0, 0.0], [3.779, 9.476, 0.0], [0.0, 0.0, 38.4]], "symbols": "Ga Ga Nb Ga Ga Ga Nb Ga Ga Ga Nb Ga Ga Ga Nb Ga Ga Ga Nb Ga Ga Ga Nb Ga Ga Ga Nb Ga Ga Ga Nb Ga Ga Ga Nb Ga Ga Ga Nb Ga Ga Ga Nb Ga Ga Ga Nb Ga Ga Ga Nb Ga Ga Ga Nb Ga Ga Ga Nb Ga Ga Ga Nb Ga Pd Hg Pd Hg Pd Hg Pd Hg Pd Hg Pd Hg Pd Hg Pd Hg Pd Hg Pd Hg Pd Hg Pd Hg Pd Hg Pd Hg Pd Hg Pd Hg Pd Hg Pd Hg Pd Hg Pd Hg Pd Hg Pd Hg Pd Hg Pd Hg Pd Hg", "substrate_atoms": 64, "positions_from_the_learned_potential_A": [[1.89, 3.71, 6.95], [3.78, 2.05, 7.6], [1.89, 0.2, 8.56], [1.89, 2.94, 9.49], [3.78, 0.95, 10.28], [3.78, 3.71, 11.18], [1.89, 1.72, 12.05], [1.89, 4.47, 12.91], [3.78, 2.48, 13.78], [1.89, 0.49, 14.64], [1.89, 3.24, 15.49], [3.78, 1.25, 16.37], [3.78, 4.0, 17.22], [1.9, 1.94, 18.15], [7.53, 0.0, 18.94], [3.83, 2.74, 19.63], [3.78, 8.45, 6.95], [5.67, 6.79, 7.6], [3.78, 4.94, 8.56], [3.78, 7.68, 9.49], [5.67, 5.69, 10.28], [5.67, 8.45, 11.18], [3.78, 6.46, 12.05], [3.78, 9.21, 12.91], [5.67, 7.22, 13.78], [3.78, 5.23, 14.64], [3.78, 7.98, 15.5], [5.65, 5.99, 16.39], [5.66, 8.75, 17.23], [3.79, 6.69, 18.22], [1.89, 4.7, 18.97], [5.77, 7.59, 19.65], [5.67, 3.71, 6.95], [7.56, 2.05, 7.6], [5.67, 0.2, 8.56], [5.67, 2.94, 9.49], [7.56, 0.95, 10.28], [7.56, 3.71, 11.18], [5.67, 1.72, 12.05], [5.67, 4.47, 12.91], [7.56, 2.48, 13.78], [5.67, 0.49, 14.65], [5.67, 3.24, 15.49], [7.56, 1.25, 16.38], [7.56, 4.0, 17.23], [5.68, 1.92, 18.11], [7.58, 9.46, 18.91], [7.56, 2.73, 19.64], [7.56, 8.45, 6.95], [9.45, 6.79, 7.6], [7.56, 4.94, 8.56], [7.56, 7.68, 9.49], [9.45, 5.69, 10.28], [9.45, 8.45, 11.18], [7.56, 6.46, 12.05], [7.56, 9.21, 12.91], [9.45, 7.22, 13.78], [7.56, 5.23, 14.65], [7.55, 7.98, 15.49], [9.47, 5.98, 16.39], [9.45, 8.66, 17.24], [7.56, 6.65, 18.11], [5.66, 4.74, 18.94], [9.38, 7.39, 19.74], [3.42, 7.06, 31.16], [7.56, 0.41, 31.45], [4.63, 8.6, 28.89], [9.53, 7.63, 28.87], [2.81, 6.33, 26.51], [10.74, 9.17, 26.51], [4.04, 7.88, 24.19], [8.94, 7.0, 24.07], [9.82, 5.76, 21.69], [10.42, 8.7, 21.78], [2.66, 1.38, 31.16], [3.03, 4.2, 31.45], [3.88, 2.92, 28.89], [1.22, 1.95, 28.87], [2.05, 0.64, 26.51], [2.43, 3.48, 26.51], [3.3, 2.2, 24.1], [0.69, 1.25, 24.11], [1.64, 0.12, 21.25], [1.95, 2.96, 21.72], [5.69, 5.17, 31.16], [6.05, 7.99, 31.45], [6.9, 6.71, 28.89], [4.24, 5.74, 28.87], [5.07, 4.43, 26.51], [5.45, 7.27, 26.51], [6.35, 5.99, 24.14], [3.64, 5.05, 24.14], [4.59, 3.84, 21.69], [4.89, 6.6, 21.87], [8.71, 8.96, 31.16], [5.29, 2.3, 31.45], [6.14, 1.02, 28.89], [3.49, 0.05, 28.87], [8.1, 8.22, 26.51], [4.7, 1.59, 26.51], [5.56, 0.34, 24.15], [6.67, 8.86, 24.02], [7.59, 7.68, 21.6], [4.27, 0.97, 21.68], [7.95, 3.27, 31.16], [8.32, 6.09, 31.45], [9.17, 4.81, 28.89], [6.51, 3.84, 28.87], [7.34, 2.54, 26.51], [7.72, 5.38, 26.51], [8.55, 4.13, 24.09], [5.94, 3.19, 24.11], [6.88, 1.94, 21.83], [7.22, 4.88, 21.5]], "relaxed_positions_A": [[1.89, 3.71, 6.95], [3.78, 2.05, 7.6], [1.89, 0.2, 8.56], [1.89, 2.94, 9.49], [3.78, 0.95, 10.28], [3.78, 3.71, 11.18], [1.89, 1.72, 12.05], [1.89, 4.47, 12.91], [3.78, 2.48, 13.78], [1.9, 0.49, 14.66], [1.89, 3.23, 15.51], [3.78, 1.24, 16.38], [3.77, 3.96, 17.28], [1.9, 1.91, 18.19], [7.54, -0.04, 18.94], [3.84, 2.67, 19.68], [3.78, 8.45, 6.95], [5.67, 6.79, 7.6], [3.78, 4.94, 8.56], [3.78, 7.68, 9.49], [5.67, 5.69, 10.28], [5.67, 8.45, 11.18], [3.78, 6.46, 12.05], [3.78, 9.21, 12.91], [5.67, 7.22, 13.78], [3.78, 5.22, 14.66], [3.78, 7.96, 15.51], [5.64, 5.97, 16.4], [5.66, 8.69, 17.23], [3.8, 6.65, 18.28], [1.86, 4.69, 19.02], [5.78, 7.58, 19.69], [5.67, 3.71, 6.95], [7.56, 2.05, 7.6], [5.67, 0.2, 8.56], [5.67, 2.94, 9.49], [7.56, 0.95, 10.28], [7.56, 3.71, 11.18], [5.67, 1.72, 12.05], [5.67, 4.47, 12.91], [7.56, 2.48, 13.78], [5.67, 0.48, 14.67], [5.67, 3.24, 15.5], [7.56, 1.23, 16.38], [7.56, 3.93, 17.26], [5.68, 1.88, 18.13], [7.56, 9.44, 18.9], [7.55, 2.65, 19.7], [7.56, 8.45, 6.95], [9.45, 6.79, 7.6], [7.56, 4.94, 8.56], [7.56, 7.68, 9.49], [9.45, 5.69, 10.28], [9.45, 8.45, 11.18], [7.56, 6.46, 12.05], [7.56, 9.21, 12.91], [9.45, 7.22, 13.78], [7.56, 5.23, 14.68], [7.56, 7.97, 15.5], [9.47, 5.95, 16.39], [9.44, 8.6, 17.28], [7.56, 6.61, 18.15], [5.67, 4.68, 18.96], [9.36, 7.38, 19.78], [3.46, 7.13, 31.18], [7.6, 0.47, 31.47], [4.67, 8.67, 28.91], [9.57, 7.7, 28.89], [2.85, 6.39, 26.53], [10.78, 9.23, 26.53], [4.03, 7.89, 24.21], [8.96, 6.99, 24.07], [9.85, 5.7, 21.68], [10.41, 8.72, 21.79], [2.7, 1.44, 31.18], [3.07, 4.26, 31.47], [3.92, 2.98, 28.91], [1.26, 2.01, 28.89], [2.09, 0.71, 26.53], [2.47, 3.55, 26.53], [3.31, 2.22, 24.16], [0.69, 1.27, 24.13], [1.62, 0.07, 21.28], [1.94, 2.91, 21.78], [5.73, 5.23, 31.18], [6.09, 8.05, 31.47], [6.94, 6.77, 28.91], [4.28, 5.8, 28.89], [5.11, 4.5, 26.53], [5.49, 7.34, 26.53], [6.36, 6.02, 24.17], [3.65, 5.07, 24.15], [4.58, 3.86, 21.7], [4.91, 6.6, 21.9], [8.75, 9.02, 31.18], [5.33, 2.37, 31.47], [6.18, 1.09, 28.91], [3.53, 0.12, 28.89], [8.14, 8.29, 26.53], [4.74, 1.65, 26.53], [5.54, 0.34, 24.19], [6.67, 8.87, 24.03], [7.61, 7.61, 21.64], [4.25, 0.93, 21.72], [7.99, 3.34, 31.18], [8.36, 6.16, 31.47], [9.21, 4.88, 28.91], [6.55, 3.91, 28.89], [7.38, 2.6, 26.53], [7.76, 5.44, 26.53], [8.56, 4.13, 24.14], [5.94, 3.23, 24.14], [6.84, 1.96, 21.91], [7.24, 4.84, 21.49]], "largest_force_eV_per_A": 0.024}, "run_times": ["structure search with the learned potential PET-MAD and D3 (114 atoms): 196 s on 16 vCPUs (AMD EPYC).", "r²SCAN+rVV10 relaxation of a slab in our DFT code, 5 runs (50 to 114 atoms): 35 to 281 s each on 16 vCPUs (AMD EPYC).", "r²SCAN+rVV10 single point of a slab in our DFT code, 2 runs (114 atoms): 284 to 291 s each on 60 vCPUs (AMD EPYC).", "r²SCAN+rVV10 single point of a slab in our DFT code, 3 runs (50 to 64 atoms): 42 to 95 s each on 16 vCPUs (AMD EPYC)."]}